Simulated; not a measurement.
{"material": "amorphous Ge₁₅Te₇₈Se₇", "nominal_atomic_percent": {"Ge": 15.0, "Se": 7.0, "Te": 78.0}, "how_its_cells_were_made": "A learned potential (a NEP) cooled 6 melts of about 100 atoms (starting temperature 1200 K) at 0.7 K/ps, under 0.3 GPa, and another, PET-MAD, annealed them. VASP, in r²SCAN+rVV10 without spin, then relaxed each glass's atoms and volume at 0 K. The melts were cooled under a load, which was chosen to bring six trial glasses near their measured densities. So fast a quench leaves more disorder than a real glass has, and the composition may really crystallise or unmix.", "cell": "Number 1 of 6. One cell's values scatter about the glass's.", "atoms_in_the_cell": {"Ge": 15, "Se": 7, "Te": 78}, "structure": {"method": "A learned potential's quench, last relaxed in r²SCAN+rVV10 by our DFT code.", "cubic_cell_side_angstrom": 15.159, "positions_angstrom": {"Ge": [[12.43, 9.02, 1.05], [6.79, 12.4, 7.99], [5.1, 7.36, 13.15], [0.93, 0.77, 12.76], [6.05, 14.31, 1.38], [0.51, 4.01, 4.87], [3.94, 14.13, 4.16], [5.06, 1.42, 1.58], [1.42, 4.43, 11.55], [4.1, 6.13, 1.25], [13.9, 2.14, 2.64], [4.22, 2.5, 12.75], [1.09, 8.35, 15.16], [9.53, 11.64, 9.71], [2.29, 9.99, 11.32]], "Se": [[3.32, 1.09, 3.22], [10.63, 13.74, 10.14], [0.51, 3.11, 13.32], [8.57, 8.76, 11.99], [3.82, 4.59, 11.66], [6.28, 13.9, 3.73], [0.48, 3.74, 2.51]], "Te": [[2.51, 12.22, 3.12], [1.45, 8.93, 2.49], [7.19, 6.73, 11.16], [1.94, 5.88, 14.98], [5.39, 7.86, 4.51], [13.99, 9.16, 14.1], [9.42, 14.81, 6.62], [9.42, 11.99, 3.84], [3.25, 2.54, 0.04], [0.1, 12.42, 14.84], [9.57, 2.4, 6.7], [4.39, 4.74, 3.5], [9.5, 0.76, 2.1], [12.51, 14.78, 5.62], [6.09, 6.6, 7.29], [12.33, 6.49, 1.82], [1.67, 1.95, 6.12], [10.72, 2.37, 0.18], [9.61, 6.27, 1.28], [9.43, 14.21, 12.39], [6.37, 3.13, 9.34], [12.4, 3.65, 10.9], [6.71, 8.73, 14.87], [12.08, 9.58, 6.45], [9.69, 7.72, 5.34], [4.45, 12.82, 15.12], [4.25, 8.75, 1.87], [13.45, 10.55, 2.96], [12.25, 5.76, 9.23], [12.69, 4.82, 13.48], [8.88, 6.28, 7.6], [13.18, 4.35, 5.75], [3.06, 0.68, 11.27], [11.87, 12.77, 2.76], [6.79, 2.22, 12.84], [10.82, 6.82, 13.07], [6.6, 3.22, 2.72], [3.67, 11.94, 10.33], [6.56, 11.44, 13.99], [13.71, 9.82, 9.29], [14.85, 0.14, 4.06], [2.5, 7.72, 10.05], [1.27, 14.94, 0.05], [5.47, 8.79, 8.96], [2.9, 9.84, 13.89], [0.36, 6.8, 11.71], [3.35, 3.44, 7.78], [6.86, 14.73, 11.58], [8.89, 4.87, 12.49], [6.16, 5.52, 14.92], [11.68, 11.16, 12.86], [14.98, 14.66, 9.0], [8.87, 5.49, 3.82], [14.95, 5.7, 8.05], [9.06, 9.53, 2.71], [15.11, 11.17, 11.28], [6.46, 14.82, 7.16], [3.57, 14.07, 6.79], [13.21, 11.95, 7.55], [10.3, 10.17, 0.1], [13.28, 1.28, 0.26], [6.02, 3.2, 6.58], [0.62, 3.34, 9.32], [8.98, 11.24, 7.18], [12.67, 13.27, 14.4], [6.03, 10.52, 4.89], [14.01, 14.79, 11.61], [11.78, 3.33, 3.51], [10.67, 9.31, 10.39], [0.72, 12.06, 5.3], [1.29, 9.64, 6.48], [9.19, 2.98, 9.38], [1.81, 6.19, 5.33], [13.1, 1.18, 7.84], [4.5, 11.13, 7.3], [6.97, 11.78, 10.56], [14.45, 7.83, 5.63], [8.44, 13.87, 0.47]]}}, "density": {"method": "The volume that VASP's r²SCAN+rVV10 gave after the learned potential's quench.", "known_error": "It was about 4% under the measured density in 32 chalcogenide glasses and films.", "g_per_cm3": 5.53}, "thermal_conductivity": {"method": "Calculated by the harmonic theory of Allen and Feldman, in r²SCAN+rVV10 without spin, by our plane-wave PAW DFT code. That relaxed the cell's atoms again at its volume, to 0.003 eV/Å, and found its force constants by perturbation theory, at 300 eV and Γ. They were interpolated to 4×4×4 wavevectors. The long-ranged forces of the Born charges are left out in this cell, where the filled and empty levels at that k-point, which may be a defect's, lie within 0.5 eV, and the levels there are smeared by 0.05 eV. A mode's diffusivity sums its couplings to the others by the heat flux, and we gave that sum's delta function a Gaussian's standard deviation of 0.27 meV, which is four spacings of the lower half of the modes. The modes have Bose–Einstein statistics, and the structure is frozen at every temperature. Anharmonicity, the long free paths of sound waves, any electrons' heat and a film's interfaces are left out.", "known_error": "It usually reads low, and it failed its check on changes. For about 35 chalcogenide glasses and films at room temperature, it gave a median of about 0.75 of the measured value, and 0.6 to 1.15 for eight in ten. Most bulk selenides read about 0.7, as did Ge₂Sb₂Te₅, the best-measured film, while one laboratory's films and two Te-rich glasses mostly read high. It followed the changes among bulk Ge–Ga–Se glasses, but among like tellurides it did worse than assuming none. Other temperatures are unchecked, and many such glasses soften or crystallise below 600 K.", "cautions": ["Some of these results are doubtful; see the notes after them."], "at_300_k_w_per_m_k": 0.133, "along_x_y_and_z_at_300_k_w_per_m_k": [0.138, 0.133, 0.126], "by_temperature_w_per_m_k": {"100 K": 0.127, "150 K": 0.13, "200 K": 0.132, "250 K": 0.132, "300 K": 0.133, "400 K": 0.133, "500 K": 0.133, "600 K": 0.133}, "notes_on_the_results": {"cautions": ["In this cell, some interpolated modes away from Γ are imaginary, and are left out."]}}, "run_times": ["r²SCAN+rVV10 relaxation, perturbation theory and Allen–Feldman sums in our DFT code (100 atoms): 3,239 s on 16 vCPUs (AMD EPYC)."]}